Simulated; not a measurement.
{"formula": "ScZr3C2Te2", "space_group": "P3m1", "property": "electric field gradients and quadrupole couplings", "method": {"name": "r²SCAN", "program": "dft", "known_error": "In our tests on 74 crystals, 83 quadrupole couplings of various elements lay typically 10% from the measured ones, and within 25% four times in five, though small ones can be far off."}, "notes": ["The gradients are for atoms at rest. Vzz is the tensor's principal value of largest size. A coupling is the size of eQVzz/h, for the isotope's tabulated quadrupole moment Q (Stone, IAEA, INDC(NDS)-0833, 2021). A site's number counts its element's sites in the structure's order.", "Spin–orbit coupling is left out, which can move the gradients at and beside Te. In our tests it moved some heavy elements' by next to nothing, and Bi's in Bi₂Se₃ by over half."], "structure": {"cell": {"a": 3.558, "c": 13.28}, "sites": [["Sc", "1a", 0, 0, 0], ["Zr", "1a", 0, 0, 0.3199], ["Zr", "1b", "1/3", "2/3", 0.4983], ["Zr", "1b", "1/3", "2/3", 0.8216], ["C", "1c", "2/3", "1/3", 0.4089], ["C", "1c", "2/3", "1/3", 0.9088], ["Te", "1a", 0, 0, 0.6597], ["Te", "1b", "1/3", "2/3", 0.1606]], "relaxed_in": "r²SCAN", "starting_structure": "a calculated one from the Open Quantum Materials Database"}, "values": {"sites": {"Sc": {"Vzz_1e21_V_per_m2": 1.04, "asymmetry": 0.0, "Vzz_axis": "along c", "isotope": "45Sc", "quadrupole_coupling_size_MHz": 5.51, "highest_NQR_line_MHz": 1.18}, "Zr1": {"Vzz_1e21_V_per_m2": 2.13, "asymmetry": 0.0, "isotope": "91Zr", "quadrupole_coupling_size_MHz": 9.07, "highest_NQR_line_MHz": 2.72}, "Zr2": {"Vzz_1e21_V_per_m2": 2.82, "asymmetry": 0.0, "isotope": "91Zr", "quadrupole_coupling_size_MHz": 12.0, "highest_NQR_line_MHz": 3.6}, "Zr3": {"Vzz_1e21_V_per_m2": 3.15, "asymmetry": 0.0, "isotope": "91Zr", "quadrupole_coupling_size_MHz": 13.4, "highest_NQR_line_MHz": 4.02}, "C1": {"Vzz_1e21_V_per_m2": 0.21, "asymmetry": 0.0}, "C2": {"Vzz_1e21_V_per_m2": 0.37, "asymmetry": 0.0}, "Te1": {"Vzz_1e21_V_per_m2": 9.18, "asymmetry": 0.0}, "Te2": {"Vzz_1e21_V_per_m2": 8.08, "asymmetry": 0.0}}}, "ground_state": {"method": "r²SCAN", "program": "dft", "energy_above_hull_meV_per_atom": 95, "magnetic_order": "none"}, "notes_on_the_results": {"notes": ["At Zr1, Zr2, Zr3, C1, C2, Te1 and Te2, a coarser mesh of k-points may change the gradient by up to a quarter, or by 0.04 × 10²¹ V/m² where it is small."]}, "run_times": {"this_property": ["r²SCAN single point with electric field gradients, 2 runs (8 atoms): 11 s (1,620 k-points) and 28 s (3,549 k-points) on 16 vCPUs (AMD EPYC)."]}}